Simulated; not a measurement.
{"formula": "Sr3Fe2O7", "space_group": "I4/mmm", "property": "plasma frequency and Fermi velocity", "method": {"name": "r²SCAN+U (U = 2.5 eV on Fe)", "program": "The DFT code and BoltzTraP2 26.3.1", "known_error": "In our tests on 28 metals, its plasma frequencies missed the measured ones by 13% in the median and were mostly too high, most of all in the magnets Fe and FeSn, at 1.7 and 2.6 times the measured."}, "notes": ["BoltzTraP2 interpolated the bands from 335 irreducible k-points. The sums over the Fermi surface are at 300 K, without spin–orbit coupling. The plasma frequency is Drude's, unscreened. All electrons are taken to have one mean free path λ, which isn't calculated. Correlations that make electrons heavier are left out.", "These figures depend on the U, and this method can leave a real Mott insulator metallic.", "These are the figures of the magnetic order that is given, and can change much with that order.", "The remaining notes are on the crystal's structure and ground state.", "r²SCAN+U can choose the wrong magnetic order, or give one to a crystal that really has none."], "caution": "The crystal's structure or ground state is in some doubt; see the notes after the results.", "structure": {"cell": {"a": 3.847, "c": 20.171}, "sites": [["Sr", "2a", 0, 0, 0], ["Sr", "4e", 0, 0, 0.1833], ["Fe", "4e", 0, 0, 0.4031], ["O", "2b", 0, 0, 0.5], ["O", "4e", 0, 0, 0.307], ["O", "8g", 0, 0.5, 0.0955]], "relaxed_in": "r²SCAN+U (U = 2.5 eV on Fe)", "starting_structure": "a calculated one from the Materials Project"}, "values": {"plasma_frequency_eV": 2.32, "rms_fermi_velocity_1e5_m_per_s": 5.68, "resistivity_times_mean_free_path_1e-16_ohm_m2": 57.9, "lowest_plasma_frequency_eV": 0.67, "highest_plasma_frequency_eV": 2.81, "resistivity_times_mean_free_path_along_best_axis_1e-16_ohm_m2": 40.6, "resistivity_times_mean_free_path_along_worst_axis_1e-16_ohm_m2": 393, "spin_polarisation_of_current_percent": 100}, "ground_state": {"method": "r²SCAN+U", "program": "dft", "energy_above_hull_meV_per_atom": 0, "magnetic_order": "ferromagnetic", "kind_of_order_is_decided_in_this_method": false}, "notes_on_the_results": {"notes": ["The plasma frequency is 2.81 eV in the ab plane and 0.67 along c, with a root mean square of 2.32.", "The resistivity times λ is 40.6 × 10⁻¹⁶ Ω m² in the ab plane and 393 along c, with a harmonic mean of 57.9.", "The mean plasma frequency is 2.32 eV for the majority spin and 0.00 eV for the minority spin, which add in squares. In these sums the two spins have 0.08 and 0.00 states per eV and atom. With one relaxation time, the current's spin polarisation is 100%, in favour of the majority spin.", "The remaining notes are on the crystal's structure and ground state.", "The magnetic order is undecided, since the lowest states are too close to rank with confidence.", "The Fe ions lie on a symmetry axis and, by a rough count from the net moment, may have their d level partly filled, and no run started from a Jahn–Teller distortion that alternates from ion to ion. So r²SCAN+U could have missed a gap that needs such a distortion, or an order of the orbitals or charges.", "The crystal comes out as a metal with its U, which suits insulators: a U favours moments, and an order of charges or orbitals that would open a gap can be missed."]}, "run_times": {"this_property": ["r²SCAN+U single point with band energies, 5 runs (12 atoms, 784 k-points, spin-polarised): from 19 s (bands at 65 k-points) to 56 s (bands at 335 k-points) on 16 vCPUs, summing to 3.4 min.", "BoltzTraP2, band interpolation and Boltzmann transport, 3 runs (12 atoms): from 6 s (8 bands, 65 irreducible k-points) to 6 s (7 bands, 335 irreducible k-points) on 4 vCPUs (AMD EPYC), summing to 18 s.", "Together these used 55 vCPU-minutes."]}}